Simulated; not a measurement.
{"formula": "Ce3NS3", "space_group": "Pnma", "property": "surface energy and work function", "of": {"face": "(1 0 0)", "termination": "CeS, with S at 1.09 Å beneath it as cut"}, "method": {"name": "r²SCAN on a slab", "program": "dft"}, "notes": ["The slab is bare and stoichiometric. A learned potential (PET-OMat) chose its cut and starting positions, from which r²SCAN relaxed it.", "The remaining notes are on the crystal's structure and ground state.", "r²SCAN leaves the 4f electron of trivalent Ce at the Fermi level, which can make an insulator a metal. A partly filled 4f shell has several states in r²SCAN, and a calculation can end in one that is up to 0.1 eV per atom above the lowest.", "r²SCAN can give a metal moments that are too large, or that the real one lacks, and can choose the wrong order."], "caution": "Some of these results are doubtful; see the notes after them.", "structure": {"cell": {"a": 12.252, "b": 4.061, "c": 13.082}, "sites": [["Ce", "4c", 0.0394, 0.25, 0.1507], ["Ce", "4c", 0.0847, 0.25, 0.6268], ["Ce", "4c", 0.2242, 0.25, 0.8668], ["N", "4c", 0.0485, 0.25, 0.7976], ["S", "4c", 0.0812, 0.25, 0.3924], ["S", "4c", 0.2705, 0.25, 0.2003], ["S", "4c", 0.3623, 0.25, 0.499]], "relaxed_in": "r²SCAN", "starting_structure": "a calculated one from the Materials Project", "slab": {"atoms": 28, "thickness_A": 12.3, "surface_cell": {"a": 4.06, "b": 13.08, "gamma": 90.0}}}, "values": {"surface_energy_J_per_m2": null, "work_function_eV": null}, "ground_state": {"method": "r²SCAN", "program": "dft", "energy_above_hull_meV_per_atom": 0, "magnetic_order": "ferromagnetic", "kind_of_order_is_decided_in_this_method": false}, "notes_on_the_results": {"notes": ["The slab, or the cell that it's set against, may not have kept the crystal's state of spins and orbitals. So its figures are unreliable, and none is given as a value.", "The cut breaks 11.3 Ce–S (2.91 to 3.15 Å) bonds per nm², besides 3.8 Ce–S (3.79 Å) contacts, for the two new faces together.", "The remaining notes are on the crystal's structure and ground state.", "The magnetic order is undecided, since the lowest states are too close to rank with confidence."], "on_the_method": {"known_error": "None applies, since it gives no value."}}, "run_times": {"this_property": ["The learned potential PET-OMat, first guess at the structure, which DFT may not use (28 atoms): 12 s on 4 vCPUs (AMD EPYC).", "The learned potential PET-OMat, screening and relaxations of candidate slabs, 4 runs: from 32 s (at most 96 atoms, 1 face) to 3.6 min (at most 96 atoms, 13 faces) on 16 vCPUs (Intel Xeon), summing to 6.7 min.", "r²SCAN relaxation in a fixed cell, with its SCF unconverged, 4 runs (27 k-points, spin-polarised, cell with vacuum): from 7.7 min (28 atoms) to 84 min (56 atoms) on 16 vCPUs (AMD EPYC), summing to 2.8 h.", "r²SCAN relaxation in a fixed cell, 2 runs (28 atoms, 27 k-points, spin-polarised, cell with vacuum): 33 min (6 steps) and 49 min (8 steps) on 32 vCPUs (AMD EPYC).", "r²SCAN single point, with its SCF unconverged, 2 runs (28 atoms, 70 k-points, spin-polarised, cell with vacuum): 18 to 36 min each on 16 vCPUs (AMD EPYC).", "r²SCAN single point, 2 runs (28 atoms, 70 k-points, spin-polarised, cell with vacuum): 30 to 42 min each on 32 vCPUs (AMD EPYC).", "r²SCAN single point, 2 runs (28 atoms, spin-polarised): 19 min (350 k-points) and 23 min (420 k-points) on 16 vCPUs (AMD EPYC).", "r²SCAN relaxation in a fixed cell, out of memory (56 atoms, 27 k-points, spin-polarised, cell with vacuum): 2 s on 32 vCPUs (AMD EPYC).", "Together these used 154 vCPU-hours.", "These runs were for 3 cuts of its faces together."]}}